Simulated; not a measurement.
{"formula": "La6ZnSe5", "space_group": "C2/m", "property": "plasma frequency and Fermi velocity", "method": {"name": "r²SCAN+rVV10", "program": "The DFT code and BoltzTraP2 26.3.1", "known_error": "In our tests on 28 metals, its plasma frequencies missed the measured ones by 13% in the median and were mostly too high, most of all in the magnets Fe and FeSn, at 1.7 and 2.6 times the measured."}, "notes": ["BoltzTraP2 interpolated the bands from 1241 irreducible k-points. The sums over the Fermi surface are at 300 K, without spin–orbit coupling. The plasma frequency is Drude's, unscreened. All electrons are taken to have one mean free path λ, which isn't calculated. Correlations that make electrons heavier are left out."], "structure": {"cell": {"a": 7.503, "b": 12.966, "c": 7.472, "beta": 109.51}, "sites": [["La", "4i", 0.2482, 0, 0.7509], ["La", "8j", 0.2515, 0.3343, 0.7516], ["Zn", "2a", 0, 0, 0], ["Se", "2d", 0, 0.5, 0.5], ["Se", "4g", 0, 0.334, 0], ["Se", "4h", 0, 0.1681, 0.5]], "relaxed_in": "r²SCAN+rVV10", "starting_structure": "a calculated one from the Alexandria database"}, "values": {"plasma_frequency_eV": 2.51, "rms_fermi_velocity_1e5_m_per_s": 3.71, "resistivity_times_mean_free_path_1e-16_ohm_m2": 31.3, "lowest_plasma_frequency_eV": 2.39, "highest_plasma_frequency_eV": 2.58, "resistivity_times_mean_free_path_along_best_axis_1e-16_ohm_m2": 30.2, "resistivity_times_mean_free_path_along_worst_axis_1e-16_ohm_m2": 32.3}, "ground_state": {"method": "r²SCAN+rVV10", "program": "dft", "energy_above_hull_meV_per_atom": 16, "magnetic_order": "none"}, "notes_on_the_results": {"notes": ["The plasma frequency is 2.58 eV at 2° from a, 2.55 at 2° from the normal to the ab plane and 2.39 along b, with a root mean square of 2.51. On their own k-mesh, these sums have 0.50 states per eV and atom at the Fermi level.", "The resistivity times λ is 30.2 × 10⁻¹⁶ Ω m² at 5° from [10−1], 31.6 at 5° from [101] and 32.3 along b, with a harmonic mean of 31.3."]}, "run_times": {"this_property": ["r²SCAN+rVV10 single point with band energies, 7 runs (12 atoms, 135 k-points): from 22 s (bands at 77 k-points) to 86 s (bands at 1,241 k-points) on 16 vCPUs (AMD EPYC), summing to 4.8 min.", "BoltzTraP2, band interpolation and Boltzmann transport, 4 runs (12 atoms, 7 bands): from 2 s (77 irreducible k-points) to 9 s (1,241 irreducible k-points) on 4 vCPUs (AMD EPYC), summing to 16 s.", "Together these used 78 vCPU-minutes."]}}